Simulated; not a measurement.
{"formula": "MgFe22B6", "space_group": "Fm-3m", "property": "plasma frequency and Fermi velocity", "method": {"name": "r²SCAN", "program": "The DFT code and BoltzTraP2 26.3.1", "known_error": "In our tests on 28 metals, its plasma frequencies missed the measured ones by 13% in the median and were mostly too high, most of all in the magnets Fe and FeSn, at 1.7 and 2.6 times the measured."}, "notes": ["BoltzTraP2 interpolated the bands from 413 irreducible k-points. The sums over the Fermi surface are at 300 K, without spin–orbit coupling. The plasma frequency is Drude's, unscreened. All electrons are taken to have one mean free path λ, which isn't calculated. Correlations that make electrons heavier are left out.", "These are the figures of the magnetic order that is given, and can change much with that order.", "The remaining notes are on the crystal's structure and ground state.", "r²SCAN puts the magnetic metals Cr, Fe and Co too low in energy beside many of their compounds, so one that has been made can seem unstable, most of all where that element is among its competing phases.", "r²SCAN can give a metal moments that are too large, or that the real one lacks, and can choose the wrong order."], "structure": {"cell": {"a": 10.716}, "sites": [["Mg", "4a", 0, 0, 0], ["Fe", "8c", 0.25, 0.25, 0.25], ["Fe", "32f", 0.3841, 0.3841, 0.3841], ["Fe", "48h", 0, 0.1729, 0.1729], ["B", "24e", 0.2725, 0, 0]], "relaxed_in": "r²SCAN", "starting_structure": "a calculated one from the Alexandria database"}, "values": {"plasma_frequency_eV": 2.76, "rms_fermi_velocity_1e5_m_per_s": 2.27, "resistivity_times_mean_free_path_1e-16_ohm_m2": 19.7, "spin_polarisation_of_current_percent": 60}, "ground_state": {"method": "r²SCAN", "program": "dft", "energy_above_hull_meV_per_atom": 50, "magnetic_order": "ferromagnetic"}, "notes_on_the_results": {"notes": ["The mean plasma frequency is 2.47 eV for the majority spin and 1.23 eV for the minority spin, which add in squares. In these sums the two spins have 0.16 and 0.44 states per eV and atom, with root-mean-square velocities of 3.96 and 1.18 × 10⁵ m/s. With one relaxation time, the current's spin polarisation is 60%, in favour of the majority spin."]}, "run_times": {"this_property": ["r²SCAN single point with band energies, 15 runs (29 atoms, 7×7×7 k-mesh, spin-polarised): from 32 s (bands at 16 k-points) to 3.3 min (bands at 160 k-points) on 16 vCPUs, summing to 27 min.", "BoltzTraP2, band interpolation and Boltzmann transport, 5 runs (29 atoms): from 5 s (23 bands, 16 irreducible k-points) to 12 s (24 bands, 413 irreducible k-points) on 4 vCPUs, summing to 36 s.", "Together these used 7.3 vCPU-hours."]}}